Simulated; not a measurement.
{"formula": "VNi4Pt", "space_group": "P2_1/m", "property": "magnetocrystalline anisotropy and orbital moments", "method": {"name": "r²SCAN with spin–orbit coupling, in the projected form, by second variation, summed by tetrahedra, without the spins' canting", "program": "dft", "known_error": "On 20 ferromagnetic metals in our tests, given their measured structures and orders, it had the measured easy direction for 16 and the anisotropy constant within a factor of two for 10, but another order can reverse its sign. r²SCAN has no unique form for spins that can tilt. On 60 random magnets with small cells, in the DFT code but with smearing, older PAW data and coarser k-meshes, the spin–orbit part in its multicollinear form, which we trust less, differed from the projected form's by a median of 21%, and had the other sign for 6."}, "notes": ["The anisotropy field is 2K/M, the magnetic hardness is √(K/μ₀M²), and the bound on the energy product is for a coercivity as large as that field.", "With so heavy an element, second variation can be a third off a self-consistent result.", "The anisotropy is for 0 K, and includes the dipolar energy. We haven't tested the orbital moments against measurements.", "An element's sites are numbered as they come in the structure.", "The remaining notes are on the crystal's structure and ground state.", "r²SCAN can give a metal moments that are too large, or that the real one lacks, and can choose the wrong order."], "values": {"anisotropy_constant_MJ_per_m3": 1.68, "anisotropy_energy_meV_per_magnetic_atom": 0.37, "easy_axis": "[1 0 0.54]", "hard_axis": "[−0.59 0 1]", "direction_is_clear_of_the_k_point_error": true, "anisotropy_field_T": 18, "magnetic_hardness_parameter": 6.34, "bound_on_the_energy_product_kJ_per_m3": 10, "spin_magnetisation_T": 0.23, "orbital_moments_μB": {"spins along [1 0 0.54]": {"V": -0.001, "Ni1": 0.034, "Ni2": 0.016, "Ni3": 0.008, "Ni4": 0.016, "Pt": 0.036}, "spins along b": {"V": -0.004, "Ni1": 0.026, "Ni2": 0.008, "Ni3": 0.01, "Ni4": 0.011, "Pt": 0.039}}}, "structure": {"cell": {"a": 5.735, "b": 3.545, "c": 7.254, "beta": 108.67}, "sites": [["V", "2e", 0.1752, 0.25, 0.2976], ["Ni", "2e", 0.4861, 0.25, 0.1265], ["Ni", "2e", 0.4994, 0.25, 0.6235], ["Ni", "2e", 0.8257, 0.25, 0.4651], ["Ni", "2e", 0.8333, 0.25, 0.9512], ["Pt", "2e", 0.1675, 0.25, 0.7906]], "relaxed_in": "r²SCAN", "starting_structure": "a calculated one from the Alexandria database"}, "ground_state": {"method": "r²SCAN", "program": "dft", "energy_above_hull_meV_per_atom": 54, "magnetic_order": "ferromagnetic"}, "notes_on_the_results": {"notes": ["Spin–orbit coupling is added to the collinear state by second variation. In r²SCAN the spin moments within atomic spheres are V −0.10, Ni1 0.52, Ni2 0.25, Ni3 0.25, Ni4 0.51, Pt 0.09 μB.", "The easiest direction is [1 0 0.54]. Spins along b cost 0.367 meV per magnetic atom more, and along [−0.59 0 1], the hardest, 0.535. The barrier between the first two is K = 1.68 MJ/m³, to within about 0.30 from the k-points and how they are summed.", "In meV per magnetic atom, the energy along b less that along [1 0 0.54] is made of +0.238 from spin–orbit coupling in second variation with smearing, +0.129 from removing the smearing and −0.001 from the dipolar fields between the atoms (without a sample's shape). Half the change in each element's spin–orbit energy is V +0.006, Ni −0.003, Pt +0.219. That splits what two elements cause together equally between them, and would add up to the first part if second order were exact. The shares leave out what removing the smearing adds, so they are at best a rough guide to which element causes the anisotropy.", "Orbital moments are means over a site's atoms, projected on orthogonalised (Löwdin) atomic orbitals, in second variation, and positive where parallel to the atom's spin.", "The dipolar part is summed over the spin density of the run without spin–orbit coupling. It leaves out each atom's field on itself, taking an atom to be all the points that lie nearest to it.", "In its projected form, r²SCAN sees the spin density only along the direction that is being tested, so a tilt of the spins away from that direction has no exchange field. Symmetry lets the spins cant when they lie along some of these directions. The projected form leaves out the energy of that canting, which can exceed the whole anisotropy, and reverse its sign.", "The finest k-mesh has 7,290 points. The directions' energies are summed on it by tetrahedra, which have no smearing but converge more slowly with the k-mesh. The density, the spin and orbital moments and the elements' shares have a Gaussian smearing of 0.1 eV. The PAW data and the cutoff, of 627 eV, are the defaults of the DFT code."]}, "run_times": {"this_property": ["r²SCAN single point (12 atoms, 270 k-points, spin-polarised): 44 s on 8 vCPUs (Intel Xeon).", "NumPy and SciPy, dipolar sum over the spin density: 5 s on 8 vCPUs (Intel Xeon).", "r²SCAN single point with force-theorem magnetic anisotropy, continued from the converged state, 2 runs (12 atoms, 270 k-points, spin-polarised): 5.8 min (2,160-point k-mesh for the non-self-consistent bands) and 14 min (7,290-point k-mesh for the non-self-consistent bands) on 8 vCPUs (Intel Xeon).", "Together these used 2.8 vCPU-hours."]}}